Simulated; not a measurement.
{"formula": "Dy3NiGaSe7", "space_group": "P6_3", "property": "relaxed structure and formation energy", "method": {"name": "r²SCAN", "program": "our DFT code", "known_error": "On compounds of trivalent lanthanides with 4f in the core in our tests, it missed measured volumes by 1.5% and five formation enthalpies by 0.1 eV per atom on average. Its competing phases and elements may have used any of our builds. Put on one zero, their energies agreed within 0.13 meV per atom in nine of ten, but about one magnetic run in fifty ended in another state."}, "notes": ["A learned potential took the relaxation's first steps, and DFT finished it. No distortion of lower symmetry was looked for, except any that an order of spins or orbitals brings, so the crystal may be unstable against one.", "The hull is built from a list of measured and predicted phases of these elements, in the same method. Most of those were relaxed by a learned potential and then loosely by DFT, which in a few left the potential's cell as it was.", "A label such as Se1 counts that element's sites, in the structure's order.", "Our list of phases has no other structure of this formula, so none was compared.", "Dy is calculated as trivalent, with its 4f electrons held in the core, so their moment and levels are left out. Its PAW file is pslibrary's, regenerated with an added f projector that was set by agreement with VASP.", "Holding 4f in the core leaves false steps in formation energy from one lanthanide to the next. The energy above the hull mostly cancels these steps. A frozen 4f shell overstates the lanthanides' contraction. In our r²SCAN tests against measured cells, insulators' volumes were typically 2% too large with Pr or Nd and 1 to 2% too small with Dy to Tm, against 0.5% too large with Y, La or Lu.", "Its gap is called direct or indirect in the zone of the magnetic cell, which is twice as large as the crystal's primitive cell and folds its bands.", "r²SCAN can choose the wrong magnetic order, or give one to a crystal that really has none."], "caution": "Some of these results are doubtful; see the notes after them.", "values": {"formation_energy_eV_per_atom": -1.558, "energy_above_hull_meV_per_atom": 26, "band_gap_eV": 1.27, "gap_is_direct": false, "least_direct_gap_eV": 1.33, "density_g_per_cm3": 6.98, "volume_Å3_per_atom": 23.18, "magnetic_order_without_4f_moments": "antiferromagnetic", "kind_of_order_is_decided_in_this_method": true, "net_moment_without_4f_moments_μB_per_formula_unit": 0.0, "dimensions_of_bonding": 3, "is_polar": true, "nearest_neighbours_Å": {"Ga–Se": 2.38, "Ni–Se": 2.54, "Dy–Se": 2.86}, "neighbours": {"Dy": "7 Se at 2.86 to 3.16 Å [1 more Se at 3.92 Å]", "Ni": "6 Se (3 at 2.54 and 3 at 2.65 Å) [NiSe₆ octahedron, angles 83 to 95°]", "Ga": "4 Se (1 at 2.38 and 3 at 2.39 Å) [GaSe₄ tetrahedron, angles 103 to 115°]", "Se1": "1 Ga at 2.38 Å and 3 Dy at 2.86 Å", "Se2": "1 Ga at 2.39 Å and 3 Dy (1 at 2.90, 1 at 2.95 and 1 at 3.16 Å)", "Se3": "2 Ni at 2.54 and 2.65 Å and 3 Dy (1 at 2.87, 1 at 2.89 and 1 at 2.96 Å)"}, "shortest_distances_of_other_pairs_Å": {"Ni–Ni": 3.23, "Dy–Ni": 3.43, "Dy–Ga": 3.73}, "lowest_mixture_of_other_formulas": [{"formula": "Dy2Se3", "space_group": "Fddd", "share_of_atoms": 0.625, "formation_energy_eV_per_atom": -2.2, "structure_is_by_analogy": true}, {"formula": "NiGa2Se4", "space_group": "P-3m1", "share_of_atoms": 0.292, "formation_energy_eV_per_atom": -0.619, "structure_is_from": "our own calculations"}, {"formula": "NiSe", "space_group": "P6_3/mmc", "share_of_atoms": 0.083, "formation_energy_eV_per_atom": -0.348, "structure_is_from": "the Materials Project"}], "energy_above_that_mixture_meV_per_atom": 26}, "structure": {"cell": {"a": 9.965, "c": 6.469}, "sites": [["Dy", "6c", 0.1597, 0.376, 0], ["Ni", "2a", 0, 0, 0.1676], ["Ga", "2b", "1/3", "2/3", 0.5761], ["Se", "2b", "1/3", "2/3", 0.2079], ["Se", "6c", 0.0841, 0.5631, 0.7327], ["Se", "6c", 0.1047, 0.235, 0.404]], "relaxed_in": "r²SCAN", "before_relaxation": {"source": "a calculated one from the Materials Project", "space_group": "P6_3", "cell": {"a": 9.986, "c": 6.498}, "sites": [["Dy", "6c", 0.1596, 0.3741, 0], ["Ni", "2a", 0, 0, 0.1751], ["Ga", "2b", "1/3", "2/3", 0.5746], ["Se", "2b", "1/3", "2/3", 0.2044], ["Se", "6c", 0.0818, 0.5617, 0.7335], ["Se", "6c", 0.1041, 0.2348, 0.4094]]}}, "notes_on_the_results": {"notes": ["Through its 7 Se, Dy shares a face with 1 Ni, edges with 4 Dy, 1 Ni and 1 Ga, and corners with 6 Dy, 1 Ni and 2 Ga. Through its 6 Se, Ni shares faces with 3 Dy and 2 Ni, edges with 3 Dy, and corners with 3 Dy. Through its 4 Se, Ga shares edges with 3 Dy, and corners with 6 Dy.", "The formation energy is relative to hcp Dy (taken without spin, though weak 5d moments would lower that metal by about 20 meV per atom in r²SCAN with 4f frozen), ferromagnetic fcc Ni, α-Ga and trigonal Se.", "The relaxed crystal is itself among the listed phases, one from the Materials Project, and the Materials Project or the COD lists a sample in its space group.", "Without a U, the gap in r²SCAN of a compound with moments on an open d shell can be several times too narrow."]}, "run_times": {"relaxation_and_ground_state": ["The learned potential PET-OMat, first guess at the structure, which DFT may not use (24 atoms): 13 s on 4 vCPUs (AMD EPYC).", "Our DFT code, r²SCAN single point, 3 runs (24 atoms, 36 k-points): from 28 s (light settings) to 81 s (spin-polarised) on 4 vCPUs (AMD EPYC), summing to 2.7 min.", "Our DFT code, r²SCAN single point, 8 runs (spin-polarised): from 19 s (24 atoms, 4×4×4 k-mesh, light settings) to 1.8 min (48 atoms, 32 k-points, light settings) on 16 vCPUs (AMD EPYC), summing to 8.0 min.", "Our DFT code, r²SCAN relaxation (24 atoms, 45 k-points, spin-polarised, 6 steps): 36 s on 16 vCPUs (AMD EPYC).", "Our DFT code, r²SCAN single point with band energies, 3 runs (48 atoms, 40 k-points, spin-polarised): from 2.2 min (bands at 9 k-points) to 3.5 min (bands at 45 k-points) on 16 vCPUs (AMD EPYC), summing to 9.0 min.", "Together these used 4.9 vCPU-hours."]}}